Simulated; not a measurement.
{"formula": "KGe2V3O9", "space_group": "P6_3/mmc", "property": "band gap", "method": {"name": "HSE06, without phonons or spin–orbit coupling", "program": "dft", "known_error": "In our tests on seven magnetic oxides of Ti or V, HSE06's gap was 0.9 to 2.2 eV wider than the measured one."}, "notes": ["Whether the gap is direct is judged in the zone of the magnetic cell, which is twice as large as the crystal's primitive cell and folds its bands.", "Excitations within a partly filled d shell can absorb light far below this gap.", "The remaining notes are on the crystal's structure and ground state.", "r²SCAN+U can choose the wrong magnetic order, or give one to a crystal that really has none."], "caution": "The crystal's structure or ground state is in some doubt; see the notes after the results.", "structure": {"cell": {"a": 5.883, "c": 13.661}, "sites": [["K", "2c", "1/3", "2/3", 0.25], ["Ge", "4e", 0, 0, 0.1225], ["V", "6g", 0.5, 0, 0], ["O", "2b", 0, 0, 0.25], ["O", "4f", "1/3", "2/3", 0.5683], ["O", "12k", 0.1656, 0.3312, 0.0855]], "relaxed_in": "r²SCAN+U (U = 1 eV on V)", "starting_structure": "a calculated one from the Materials Project"}, "values": {"band_gap_eV": 3.02, "gap_type": "indirect, but nearly direct", "least_direct_gap_eV": 3.05, "sizes_of_the_largest_moments_within_atomic_spheres_μB": {"V": 1.5}}, "ground_state": {"method": "r²SCAN+U", "program": "dft", "energy_above_hull_meV_per_atom": 0, "band_gap_eV": 1.43, "magnetic_order": "antiferromagnetic"}, "notes_on_the_results": {"notes": ["The remaining notes are on the crystal's structure and ground state.", "In its magnetic order, a distortion shifts atoms by up to 0.05 Å, which is averaged out in the structure that is given."]}, "run_times": {"this_property": ["HSE06 single point with band energies (60 atoms, 8 k-points, bands at 4 k-points, spin-polarised): 3.0 min on 32 vCPUs (AMD EPYC)."]}}